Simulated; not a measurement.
{"formula": "Ca4MgIr", "space_group": "C2/c", "property": "Mössbauer parameters", "of": {"nucleus": "193Ir"}, "method": {"name": "r²SCAN", "program": "dft", "known_error": "These runs use's own PAW data, which differ from the ground state's."}, "notes": ["Spin–orbit coupling is left out, which can move the gradients at and beside Ir. In our tests it moved some heavy elements' by next to nothing, and Bi's in Bi₂Se₃ by over half."], "values": {"sites": {"Ir": {"isomer_shift_mm_per_s": 1.65, "quadrupole_splitting_mm_per_s": -5.13, "Vzz_1e21_V_per_m2": -32.9, "asymmetry": 0.25, "Vzz_axis": "along c (towards a neighbouring Ir)"}}}, "structure": {"cell": {"a": 9.27, "b": 13.665, "c": 6.292, "beta": 109.67}, "sites": [["Ca", "8f", 0.1052, 0.1636, 0.0555], ["Ca", "8f", 0.2302, 0.4237, 0.3677], ["Mg", "4e", 0, 0.625, 0.25], ["Ir", "4e", 0, 0.0004, 0.25]], "relaxed_in": "r²SCAN", "starting_structure": "a calculated one from the Alexandria database"}, "ground_state": {"method": "r²SCAN", "program": "dft", "energy_above_hull_meV_per_atom": 37, "magnetic_order": "none"}, "notes_on_the_results": {"notes": ["The parameters are for atoms at rest. Velocities are for the γ ray of 73 keV. The splitting has the sign of eQVzz, for the ground level's tabulated quadrupole moment Q of +751 mb (Stone, IAEA, INDC(NDS)-0833, 2021).", "By Löwdin's projections in the DFT code, Ir's d orbitals hold 8.34 electrons, and dxy + dx²−y² − (dxz + dyz)/2 − dz² is +0.12, with z along the axis of Vzz. These counts move charge from anions to cations, so they compare only between sites with like neighbours, and to about 0.03 electron. A positive imbalance makes Vzz more positive, but uneven p orbitals, which aren't counted, often outweigh it.", "The isomer shift is against Ir metal, from the density at the nucleus by a straight line that is fitted to the measured shifts of 7 sites. So few sites make the known error itself unsure, and five of them are complex ions, which we calculated in salts of our own choice."]}, "run_times": {"this_property": ["r²SCAN single point with electric field gradients (12 atoms, 588 k-points): 2.0 min on 4 vCPUs (Intel Xeon).", "r²SCAN single point with electric field gradients on a coarser k-mesh as a check (12 atoms, 288 k-points): 77 s on 4 vCPUs (Intel Xeon).", "r²SCAN single point (12 atoms, 288 k-points): 20 s on 16 vCPUs (AMD EPYC).", "Together these used 18 vCPU-minutes."]}}